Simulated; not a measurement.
{"formula": "La6GeSe3S2", "space_group": "C2/m", "property": "relaxed structure and formation energy", "method": {"name": "r²SCAN+rVV10", "program": "dft"}, "notes": ["A learned potential took the relaxation's first steps, and DFT finished it. No distortion of lower symmetry was looked for, except any that an order of spins or orbitals brings, so the crystal may be unstable against one.", "The hull is built from a list of measured and predicted phases of these elements, in the same method. Most of those were relaxed by a learned potential and then loosely by DFT, which in a few left the potential's cell as it was.", "The states at the Fermi level are averaged over about 0.1 eV.", "A label such as La1 counts that element's sites, in the structure's order.", "The formation energy is relative to double hcp La, diamond Ge, trigonal Se and orthorhombic S₈.", "Our list of phases has no other structure of this formula, so none was compared."], "values": {"formation_energy_eV_per_atom": -2.153, "energy_above_hull_meV_per_atom": 20, "cohesive_energy_eV_per_atom": 5.79, "band_gap_eV": 0.0, "states_at_fermi_level_per_eV_per_atom": 0.41, "unenhanced_sommerfeld_coefficient_mJ_per_K2_per_mol_of_atoms": 0.96, "density_g_per_cm3": 6.04, "volume_Å3_per_atom": 27.66, "magnetic_order": "none", "dimensions_of_bonding": 3, "is_polar": false, "nearest_neighbours_Å": {"La–S": 2.95, "La–Ge": 2.98, "La–Se": 3.06}, "neighbours": {"La1": "2 S at 2.97 Å, 1 Ge at 2.98 Å and 3 Se (1 at 3.07 and 2 at 3.09 Å)", "La2": "3 S (1 at 2.95 and 2 at 2.96 Å) and 3 Se (2 at 3.08 and 1 at 3.09 Å) [LaS₃Se₃ octahedron]", "La3": "1 S at 2.98 Å, 2 Ge at 2.99 Å and 3 Se (2 at 3.06 and 1 at 3.08 Å) [LaSSe₃, with angles of 88, 89, 91 and 178°]", "Ge": "6 La (2 at 2.98 and 4 at 2.99 Å) [octahedron]", "Se1 and Se2": "6 La at 3.06 to 3.09 Å", "S": "6 La at 2.95 to 2.98 Å"}, "lowest_mixture_of_other_formulas": [{"formula": "La4GeSe3", "space_group": "I4/mmm", "share_of_atoms": 0.667, "formation_energy_eV_per_atom": -2.027, "structure_is_from": "Alexandria"}, {"formula": "LaS", "space_group": "Fm-3m", "share_of_atoms": 0.333, "formation_energy_eV_per_atom": -2.466, "structure_is_from": "the Materials Project"}], "energy_above_that_mixture_meV_per_atom": 20}, "structure": {"cell": {"a": 18.686, "b": 4.274, "c": 8.559, "beta": 103.81}, "sites": [["La", "4i", 0.1644, 0, 0.0914], ["La", "4i", 0.1701, 0, 0.5749], ["La", "4i", 0.4968, 0, 0.7541], ["Ge", "2a", 0, 0, 0], ["Se", "2c", 0, 0, 0.5], ["Se", "4i", 0.3336, 0, 0.1684], ["S", "4i", 0.3324, 0, 0.6654]], "relaxed_in": "r²SCAN+rVV10", "before_relaxation": {"source": "a calculated one from the Alexandria database", "space_group": "C2/m", "cell": {"a": 18.749, "b": 4.281, "c": 8.602, "beta": 103.91}, "sites": [["La", "4i", 0.1646, 0, 0.0919], ["La", "4i", 0.17, 0, 0.5744], ["La", "4i", 0.4966, 0, 0.7533], ["Ge", "2a", 0, 0, 0], ["Se", "2c", 0, 0, 0.5], ["Se", "4i", 0.3337, 0, 0.1684], ["S", "4i", 0.3323, 0, 0.6655]]}}, "notes_on_the_results": {"notes": ["Through its 3 Se and 2 S, La1 shares edges with 8 La, and corners with 9 La (La–S/Se–La 88 to 180°). Through its 3 Se and 3 S, La2 shares edges with 12 La, and corners with 6 La (La–S/Se–La 179 to 180°). Through its 3 Se and 1 S, La3 shares edges with 5 La, and corners with 10 La (La–S/Se–La 88 to 180°). That count leaves out Ge.", "No lower state came from starting with parallel or opposed spins."], "on_the_method": {"known_error": "On compounds with a large volume per atom in our tests, it missed measured formation enthalpies by 0.06 eV per atom and volumes by 1.7% on average. Its competing phases and elements may have used any of our builds. Put on one zero, their energies agreed within 0.13 meV per atom in nine of ten, but about one magnetic run in fifty ended in another state."}}, "run_times": {"relaxation_and_ground_state": ["The learned potential PET-MAD, first guess at the structure, which DFT may not use (12 atoms): 12 s on 4 vCPUs (AMD EPYC).", "r²SCAN+rVV10 single point (12 atoms, 36 k-points, spin-polarised): 23 s on 4 vCPUs (AMD EPYC).", "r²SCAN+rVV10 single point, 10 runs: from 7 s (12 atoms, 96 k-points, light settings) to 23 s (24 atoms, 48 k-points, spin-polarised, light settings) on 16 vCPUs (AMD EPYC), summing to 2.5 min.", "r²SCAN+rVV10 relaxation (12 atoms, 135 k-points, 5 steps): 19 s on 16 vCPUs (AMD EPYC).", "r²SCAN+rVV10 single point with band energies (12 atoms, 135 k-points, bands at 204 k-points): 20 s on 16 vCPUs (AMD EPYC).", "Together these used 52 vCPU-minutes."]}}